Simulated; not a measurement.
{"formula": "WSe2", "space_group": "P6_3/mmc", "property": "point defect", "of": {"defect": "interstitial Ta"}, "method": {"name": "HSE06 supercell at one k-point, with the atoms relaxed from where r²SCAN+rVV10 left them after a search in PBEsol, and corrected for its size", "program": "VASP 6.6.1, with our DFT code for the band gap and the permittivities, and pydefect 0.10.1 for the correction", "known_error": "Twelve levels of V to Ni in five semiconductors, none an oxide or halide, lay 0.2 eV too near the valence band on average and up to 0.75; those tests had no relaxation in the hybrid and no 4d or 5d guest. This method failed a later check on impurities of many sorts, though it would have passed without the cases in Ge. It missed 11 of 52 measured levels, and we allowed at most a fifth. With each missed one put at a band edge, it was off by 17% of the gap on average, and a guess of mid-gap by 24%. That leaves out 54 more, which it hadn't settled or hadn't been run for. Of the 33 in hosts other than Ge it missed 2, and was off by 9%, against that guess's 24%."}, "notes": ["Charges from +5 to −3 were calculated, in a supercell of 54 atoms whose images lie 9.9 Å apart. There, at one mean-value k-point, away from Γ, VASP relaxed 38 defect structures with PBEsol, and then, with r²SCAN+rVV10, the best at each charge that the defect held. A relaxation stops, often at its first step in the second functional, once it is predicted to gain under 4 meV more in the first or 8 meV in the second, and that gain is counted. One that runs out of steps may have up to 50 meV left. The size correction (after Kumagai and Oba) uses a static permittivity of 6.4 to 14.6 by axis.", "Each charge's spin was chosen at a k-point that splits degenerate levels, and in PBEsol unless another came close there, so a higher one may be the true one. Only its likeliest places were calculated, so a lower one may have been missed. Only the nearest neighbours are listed, so longer bonds may be left out.", "Spin–orbit coupling is left out, though it is strong in the 5d shell of Ta, so any level or spin that involves that shell is less sure.", "The remaining notes are on the crystal's structure and ground state.", "The gap in r²SCAN+rVV10 is typically 20 to 30% too narrow, by our tests."], "caution": "Some of these results are doubtful; see the notes after them.", "values": {"stable_charges": null, "transition_levels": null}, "structure": {"cell": {"a": 3.3, "c": 13.149}, "sites": [["W", "2c", "1/3", "2/3", 0.25], ["Se", "4f", "1/3", "2/3", 0.6233]], "relaxed_in": "r²SCAN+rVV10", "starting_structure": "a measured one from the Crystallography Open Database"}, "ground_state": {"method": "r²SCAN+rVV10", "program": "our DFT code", "energy_above_hull_meV_per_atom": 0, "magnetic_order": "none"}, "notes_on_the_results": {"notes": ["The defect's levels aren't settled, since at a charge of −3 the whole cell rearranged. Started from the same rearrangement, the perfect supercell gains nothing that matters in PBEsol, so the rearrangement is the defect's own, and reaches too far for this cell. The study goes on without counting those runs of the defect, so none of the numbers below is settled.", "VASP then relaxed the perfect cell and nine of the defect's structures in HSE06, on the same lattice but without dispersion forces. The perfect cell's atoms moved by up to 0.02 Å, which gained 0.13 eV, and the defect's structures were given the same moves beforehand. The valence-band top is the perfect cell's highest level, moved by r²SCAN's step from its k-point to the true top. The gap of 1.52 eV is HSE06's by our DFT code on r²SCAN's structure, plus the 0.02 eV by which relaxing widened it at the cell's k-point. These values leave out spin–orbit coupling, which narrows the ground state's gap by 0.08 eV.", "As the Fermi level rises through the gap, the defect's charge goes from +3 to +2, then −2. (+3/+2) lies 0.23 eV above the valence-band top and 1.29 eV below the conduction-band bottom. (+2/−2) lies 1.36 eV above the valence-band top and 0.16 eV below the conduction-band bottom. It takes more than one electron at once (negative U), and there the charge +1 lies 0.05 eV higher, 0 lies 0.03 eV higher and −1 lies 0.13 eV higher.", "Counting from the valence-band top, the study from r²SCAN+rVV10's energies, in HSE06's gap of 1.50 eV on r²SCAN's structure, has (+3/+2) at 0.28 eV; (+2/0) at 1.21 eV; (0/−1) at 1.31 eV; (−1/−2) at 1.32 eV.", "At a charge of +3, with two unpaired electrons and 74% of the atoms' spin on one Ta, it has 6 Se at 2.56 to 2.63 Å. At a charge of +2, with three unpaired electrons and 72% of the atoms' spin on one Ta, it has 6 Se at 2.61 Å. At a charge of −2, with one unpaired electron and 58% of the atoms' spin on one Ta and five W, it has 3 Se at 2.34 to 2.72 Å and 2 W at 2.45 to 2.72 Å, and one Se atom has moved 1.2 Å away from it.", "The defect's own relaxation in HSE06 gained 0.02 eV at +5, 0.02 eV at +4, 0.00 eV at +3, 0.01 eV at +2, 0.01 eV at +1, 0.01 eV at 0, 0.02 eV at −1, 0.02 eV at −2 and 0.02 eV at −3. At a charge of −2 a carrier has a wide orbital, which in so small a cell gains up to 0.12 eV too much by exchange with itself, so it may be bound that much less.", "At a charge of −2 the defect can capture a hole from the valence-band top, which frees 1.23 eV. Its luminescence isn't settled, since its levels aren't, so these numbers are only for information. The atoms then rearrange, by 52.8 amu^½ Å in mass-weighted distance, and give 0.01 eV to phonons, so the emission peaks at 1.22 eV. An atom moves by 1.5 Å or more, so that distance is too long if a like site lies nearer. They relax too little within the cell for the phonons' energy to be told from noise, but by a classical estimate the band is 0.05 eV wide at half its height at 300 K. The two states' parabolas cross 37.3 eV up, which is the classical barrier to capture without light. Any error in HSE06's gap passes into these energies. This capture is at the level (−1/−2), 1.23 eV above the valence-band top and 0.29 eV below the conduction-band bottom. That isn't among the levels above, since the state at a charge of −1 misses being stable by 0.13 eV where it comes nearest. In that state, with two unpaired electrons and 44% of the atoms' spin on one Ta, it has 4 Se at 2.36 to 2.48 Å and 1 W at 2.78 Å, and one Se atom has moved 0.8 Å away from it.", "At a charge of −3 at least one starting structure didn't settle, or rearranged the whole cell, and is left out. Where Ta has a partly filled d or f shell, its levels are less sure, since its starting structures and spins come from semilocal functionals, and a hybrid too can misplace such a shell. That near the valence-band top, and at so high a charge, (+3/+2) may not lie in the gap at all, given the error of the correction for the cell's size. That near the conduction-band bottom, and at so high a charge, (+2/−2) may not lie in the gap at all, given the error of the correction for the cell's size.", "No functional gave this defect settled charges or levels, so there are none to compare. The defect wasn't calculated in DD-RSH-CAM.", "Across a series of dopants between the atoms in this crystal, r²SCAN+rVV10, HSE06 and DD-RSH-CAM mostly agree on the trend of the levels that all three give as values. Among 8 dopants, 18 pairs of those levels have the same charges and lie at least 5% of the gap apart in some functional, and all three put 17 of these pairs in the same order. That leaves out any level that one of them doesn't settle, on which they may agree less. On whether a dopant can turn positive, negative, both or neither anywhere in the gap, they agree for 10 of the 11 whose stable charges all three give."]}, "run_times": {"this_property": ["Our DFT code, r²SCAN single point, 2 runs (6 atoms): 4 s (363 k-points) and 6 s (98 k-points) on 4 vCPUs.", "Our DFT code, r²SCAN single point with band energies, 3 runs (6 atoms): from 4 s (98 k-points, bands at 27 k-points) to 15 s (243 k-points, bands at 4 k-points) on 4 vCPUs, summing to 28 s.", "Our DFT code, HSE06 single point with band energies (6 atoms, 128 k-points, bands at 3 k-points): 21 s on 16 vCPUs (AMD EPYC).", "Our DFT code, r²SCAN DFPT Γ-point phonons, permittivity and Born charges with their ground state (6 atoms, 128 k-points, further k-points of its own for the field's response): 44 s on 4 vCPUs (AMD EPYC 9R45).", "pydefect, finite-size charge corrections, 57 runs: 1 to 3 s each on 4 vCPUs (AMD EPYC), summing to 2.5 min.", "Its runs, timed or not, include those on the perfect crystal, and the semilocal search for the defect's structures."]}}